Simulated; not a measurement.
{"formula": "CoCm7Cl12", "space_group": "R-3", "property": "relaxed structure and formation energy", "method": {"name": "r²SCAN+U+rVV10 (U = 2.3 eV on Co)", "program": "dft", "known_error": "On oxides and halides with a U in our tests, it missed measured formation enthalpies by 0.03 eV per atom and volumes by 2% on average."}, "notes": ["DFT took every step of the relaxation. No distortion of lower symmetry was looked for, except any that an order of spins or orbitals brings, so the crystal may be unstable against one.", "The values with spin–orbit coupling rest on a further run, with no atom moved and the spins started along c. All the others leave it out. With Pa to Cm we haven't tested the coupling's effect on the formation energy against measurement, and it can differ much between functionals and between programs.", "The hull is built from a list of measured and predicted phases of these elements, in the same method. Most of those were relaxed by a learned potential and then loosely by DFT, which in a few left the potential's cell as it was.", "The energies of the metals with a U, and of O₂, F₂ and Cl₂, each have a shift that is fitted to measured formation enthalpies.", "The density takes Cm's mass number as 247.", "A label such as Cm1 counts that element's sites, in the structure's order.", "Our list of phases has no other structure of this formula, so none was compared.", "Nearly all the compounds of Cm from which the hull is built are copies of like elements' compounds, so a missing competing phase is likelier than usual.", "Curium has no stable isotope, so this crystal is radioactive.", "Its gap is called direct or indirect in the zone of the magnetic cell, which is twice as large as the crystal's primitive cell and folds its bands.", "Its band edges weren't searched for again with spin–orbit coupling, so its gap with that may be too wide. Its two gaps alone don't show whether spin–orbit coupling has inverted the bands.", "In our tests on five chlorides and bromides, the gap in r²SCAN with a U was up to 1.5 eV too narrow.", "r²SCAN+U+rVV10 can choose the wrong magnetic order, or give one to a crystal that really has none."], "caution": "Some of these results are doubtful; see the notes after them.", "values": {"formation_energy_eV_per_atom": -1.946, "energy_above_hull_meV_per_atom": 92, "band_gap_eV": 0.11, "gap_is_direct": true, "least_direct_gap_eV": 0.11, "density_g_per_cm3": 6.24, "volume_Å3_per_atom": 29.44, "magnetic_order": "antiferromagnetic", "kind_of_order_is_decided_in_this_method": true, "net_moment_μB_per_formula_unit": 0.0, "formation_energy_with_spin_orbit_eV_per_atom": -1.917, "band_gap_with_spin_orbit_eV": 0.06, "dimensions_of_bonding": 3, "is_polar": false, "nearest_neighbours_Å": {"Co–Cm": 2.62, "Cm–Cl": 2.75}, "neighbours": {"Co": "6 Cm at 2.62 Å [octahedron]", "Cm1": "6 Cl at 2.75 Å [CmCl₆ octahedron]", "Cm2": "1 Co at 2.62 Å and 5 Cl at 2.80 to 2.94 Å", "Cl1": "3 Cm (1 at 2.80, 1 at 2.82 and 1 at 2.94 Å)", "Cl2": "3 Cm (1 at 2.75, 1 at 2.89 and 1 at 2.93 Å)"}, "shortest_distances_of_other_pairs_Å": {"Cm–Cm": 3.68}, "lowest_mixture_of_other_formulas": [{"formula": "CmCl3", "space_group": "P6_3/m", "share_of_atoms": 0.8, "formation_energy_eV_per_atom": -2.547}, {"formula": "Cm", "share_of_atoms": 0.15}, {"formula": "Co", "share_of_atoms": 0.05}], "energy_above_that_mixture_meV_per_atom": 92}, "structure": {"cell": {"a": 14.184, "c": 10.138}, "sites": [["Co", "3a", 0, 0, 0], ["Cm", "3b", 0, 0, 0.5], ["Cm", "18f", 0.0409, 0.1686, 0.8531], ["Cl", "18f", 0.0198, 0.584, 0.6593], ["Cl", "18f", 0.0437, 0.1722, 0.3371]], "relaxed_in": "r²SCAN+U+rVV10 (U = 2.3 eV on Co)", "before_relaxation": {"source": "a guess, made by putting other elements into another crystal's structure, with its cell estimated from like compounds, by learned potentials and a fit to DFT's volumes", "space_group": "R-3", "cell": {"a": 14.206, "c": 10.105}, "sites": [["Co", "3a", 0, 0, 0], ["Cm", "3b", 0, 0, 0.5], ["Cm", "18f", 0.036, 0.1661, 0.856], ["Cl", "18f", 0.0249, 0.5799, 0.6547], ["Cl", "18f", 0.0381, 0.1613, 0.3351]]}}, "notes_on_the_results": {"notes": ["Through its 6 Cl, Cm1 shares edges with 6 Cm. Through its 5 Cl, Cm2 shares edges with 2 Cm, and corners with 6 Cm (Cm–Cl–Cm 80 to 176°). That count leaves out Co.", "The formation energy is relative to Co's fitted energy, antiferromagnetic distorted double hcp Cm and Cl₂'s fitted energy.", "The relaxed crystal is itself among the listed phases, one built by analogy with a form of Nd₇CoCl₁₂.", "The lowest calculated mixture of competing phases rests on the fitted energy of Co, with which that metal's compounds are usually off by 0.1 eV for each of its atoms, and seldom by over 0.3. Alloys and other metal-rich compounds of Co are left out in r²SCAN+U+rVV10, and one of them might lower the mixture.", "In its magnetic order, a distortion strains the crystal by up to 0.3% and shifts atoms by up to 0.05 Å, which is averaged out in the structure that is given.", "Occupations of the d shells' natural orbitals, out of 1 for each spin, with U = 2.3 eV on Co: Co, majority 0.92, 0.91, 0.87, 0.83, 0.81 and minority 0.90, 0.89, 0.62, 0.59, 0.44.", "The electrons with a U may settle in several states, and this is the lowest that a search found in this cell."]}, "run_times": {"relaxation_and_ground_state": ["r²SCAN+U+rVV10 single point, 55 runs (spin-polarised): from 66 s (20 atoms, 3×3×3 k-mesh) to 14 min (20 atoms, 4×4×4 k-mesh, light settings) on 16 vCPUs, summing to 3.8 h.", "r²SCAN+U+rVV10 single point (40 atoms, 100 k-points, spin-polarised): 21 min on 32 vCPUs (AMD EPYC).", "r²SCAN+U+rVV10 search for the lowest filling of the orbitals, 2 runs (20 atoms, 4 k-points, spin-polarised, light settings): 74 to 92 s each on 4 vCPUs (Intel Xeon).", "r²SCAN+U+rVV10 search for the lowest filling of the orbitals, 2 runs (spin-polarised, light settings): 60 s (20 atoms, 8 k-points) and 72 s (40 atoms, 2 k-points) on 16 vCPUs (Intel Xeon).", "r²SCAN+U+rVV10 relaxation, 6 runs (spin-polarised): from 2.5 min (20 atoms, 80 k-points, 2 steps) to 2.2 h (20 atoms, 96 k-points, 8 steps) on 16 vCPUs (Intel Xeon), summing to 4.2 h.", "r²SCAN+U+rVV10 single point with band energies, 2 runs (40 atoms, 100 k-points, spin-polarised): 22 min (bands at 88 k-points) and 37 min (bands at 52 k-points) on 32 vCPUs.", "r²SCAN+U+rVV10 single point with band energies (40 atoms, 12 k-points, bands at 13 k-points, spin-polarised): 5.8 min on 16 vCPUs (Intel Xeon).", "r²SCAN+U+rVV10+SOC single point with band energies (40 atoms, 12 k-points, bands at 13 k-points): 39 min on 32 vCPUs (Intel Xeon).", "Together these used 193 vCPU-hours."]}}